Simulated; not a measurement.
{"formula": "Ta3Ga2", "space_group": "P4/mbm", "property": "surface energy and work function", "of": {"face": "(2 1 1)", "terminations": ["Ta, with 2 Ga at 0.12 Å beneath it as cut", "Ta, with Ta at 0.75 Å and 2 Ga at 0.87 Å beneath it as cut"]}, "method": {"name": "r²SCAN on a slab", "program": "dft", "known_error": "In our r²SCAN tests, work functions were 0.2 eV too low on average and up to 0.7 (37 faces of 16 crystals), and five elements' mean surface energies within 21% of measurement; compounds' are untested."}, "notes": ["The surface stress is rough: in our test on one face of a metal, it went from 0.8 to 1.9 N/m with the mesh and the thickness.", "The cut breaks 28.1 Ta–Ta (3.07 to 3.58 Å), 22.5 Ta–Ga (2.60 to 2.73 Å) and 1.4 Ga–Ga (2.44 Å) bonds per nm², for the two new faces together.", "The slab's two sides differ, so its energy and stress are their means, and any pair of numbers is in the order of the terminations.", "The slab is bare and stoichiometric. A learned potential (PET-OMat) chose its cut and starting positions, from which r²SCAN relaxed it, with its middle held. A reconstruction may have been missed, and no other thickness was tried.", "The values leave out spin–orbit coupling."], "values": {"mean_surface_energy_J_per_m2": 2.44, "work_function_eV": [4.58, 4.35], "mean_tensile_surface_stress_averaged_over_directions_N_per_m": 2.6, "outer_atoms_move_out_from_slab_middle_A": [{"Ta": -0.3}, {"Ta": -0.48}]}, "structure": {"cell": {"a": 6.854, "c": 3.495}, "sites": [["Ta", "2a", 0, 0, 0], ["Ta", "4h", 0.1753, 0.6753, 0.5], ["Ga", "4g", 0.3744, 0.8744, 0]], "relaxed_in": "r²SCAN", "starting_structure": "a calculated one from the Materials Project", "slab": {"atoms": 50, "thickness_A": 11.5, "surface_cell": {"a": 7.69, "b": 9.79, "gamma": 108.9}}}, "ground_state": {"method": "r²SCAN", "program": "dft", "energy_above_hull_meV_per_atom": 0, "magnetic_order": "none"}, "notes_on_the_results": {"notes": ["Another cut of this face gives 2.42 J/m²."]}, "run_times": {"this_property": ["The learned potential PET-OMat, first guess at the structure, which DFT may not use (10 atoms): 9 s on 4 vCPUs (AMD EPYC).", "The learned potential PET-OMat, screening and relaxations of candidate slabs, 3 runs (at most 112 atoms): from 39 s (1 face) to 3.1 min (11 faces) on 16 vCPUs (AMD EPYC), summing to 4.6 min.", "r²SCAN relaxation in a fixed cell (50 atoms, 20 k-points, cell with vacuum, 6 steps): 7 s on one H100 GPU.", "r²SCAN relaxation in a fixed cell, 5 runs (cell with vacuum): from 43 s (20 atoms, 66 k-points, 6 steps) to 4.7 min (100 atoms, 12 k-points, 6 steps) on 16 vCPUs (AMD EPYC), summing to 7.7 min.", "r²SCAN single point, 9 runs: from 17 s (10 atoms, 1,280 k-points) to 2.4 min (50 atoms, 48 k-points, cell with vacuum) on 16 vCPUs (AMD EPYC), summing to 7.7 min.", "r²SCAN single point (10 atoms, 1,392 k-points): 1.8 min on 4 vCPUs (Intel Xeon 6975P-C).", "r²SCAN single point (100 atoms, 24 k-points, cell with vacuum): 8 s on one H100 GPU.", "Together these used 5.5 vCPU-hours and 15 s of an H100.", "These runs were for 6 cuts of its faces together."]}}